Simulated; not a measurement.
{"material": "amorphous Ti₆₁Hf₃₁Pb₈ oxide", "nominal_atomic_percent": {"Hf": 10.62, "O": 65.75, "Pb": 2.74, "Ti": 20.89}, "how_its_cells_were_made": "The learned potential PET-MAD-S 1.6 cooled 6 melts of about 101 atoms (starting temperature 3700 to 4200 K) at 81 to 93 K/ps, with its pressure corrected to DFT's, to 45% of their starting temperature, and then to 300 K in a few ps. VASP, in r²SCAN+rVV10 without spin, then relaxed each glass's atoms and volume at 0 K. Springs kept the hot anions from pairing. So fast a quench leaves more disorder than a real glass has, and the composition may really crystallise or unmix.", "cell": "Number 4 of 6. One cell's values scatter about the glass's.", "atoms_in_the_cell": {"Hf": 11, "O": 67, "Pb": 3, "Ti": 21}, "structure": {"method": "A learned potential's quench, last relaxed in r²SCAN+rVV10 by our DFT code.", "cubic_cell_side_angstrom": 10.78, "positions_angstrom": {"Hf": [[0.88, 1.5, 0.66], [8.19, 7.58, 2.13], [0.87, 6.38, 1.23], [0.01, 2.66, 3.95], [0.91, 3.89, 9.03], [3.35, 2.42, 6.95], [0.18, 7.71, 8.02], [9.22, 4.22, 1.48], [10.49, 6.7, 4.27], [3.05, 5.64, 7.24], [4.08, 0.09, 10.7]], "O": [[8.05, 6.12, 0.61], [10.7, 2.83, 1.86], [3.84, 1.66, 4.81], [8.22, 3.54, 10.59], [10.24, 7.89, 1.0], [1.84, 8.53, 1.35], [1.98, 3.08, 10.59], [8.27, 0.51, 7.11], [6.48, 7.64, 5.55], [3.69, 8.28, 3.23], [5.19, 5.61, 6.92], [1.95, 3.22, 3.76], [6.25, 4.23, 4.4], [4.09, 10.46, 1.94], [4.47, 6.12, 4.08], [4.0, 1.53, 9.17], [6.72, 6.01, 9.25], [9.38, 6.66, 8.82], [7.37, 2.74, 8.15], [5.51, 10.15, 4.23], [8.42, 0.66, 9.71], [8.62, 5.76, 4.95], [1.19, 5.73, 8.13], [10.53, 4.11, 5.32], [1.37, 5.77, 3.15], [3.16, 4.01, 8.49], [9.77, 3.88, 8.11], [7.61, 4.96, 6.91], [10.25, 10.73, 0.86], [10.61, 1.0, 4.92], [4.0, 2.08, 0.93], [1.33, 7.84, 9.78], [1.96, 1.06, 2.44], [6.89, 4.09, 1.88], [6.5, 8.8, 2.56], [5.32, 2.96, 7.0], [5.6, 1.76, 2.9], [5.29, 5.87, 1.03], [2.51, 10.15, 4.51], [7.85, 0.38, 2.29], [9.18, 8.15, 3.72], [2.33, 6.44, 5.47], [7.27, 1.82, 5.1], [1.62, 8.64, 6.94], [0.95, 8.29, 4.04], [4.23, 8.98, 10.19], [1.97, 10.72, 10.65], [1.39, 2.6, 7.49], [2.7, 6.07, 0.51], [7.51, 8.73, 8.69], [8.83, 3.17, 3.3], [7.99, 8.77, 0.42], [10.29, 9.37, 9.27], [4.14, 8.69, 5.72], [5.51, 0.19, 6.84], [3.97, 4.02, 2.84], [6.14, 0.07, 0.46], [9.71, 5.88, 2.52], [2.93, 0.44, 6.89], [3.1, 4.12, 5.81], [3.68, 6.9, 8.67], [10.6, 2.16, 9.78], [6.75, 6.54, 3.31], [10.44, 6.59, 6.32], [10.76, 4.94, 0.17], [5.5, 3.89, 9.77], [9.62, 9.02, 6.88]], "Pb": [[8.81, 10.25, 4.83], [0.68, 0.48, 7.09], [5.36, 8.37, 7.73]], "Ti": [[3.08, 7.51, 10.25], [6.53, 4.95, 0.15], [6.15, 4.41, 7.93], [3.41, 2.15, 3.02], [8.79, 9.92, 8.22], [2.81, 4.98, 4.15], [6.71, 1.54, 6.8], [8.02, 10.6, 0.52], [5.43, 8.13, 4.02], [8.82, 2.54, 9.24], [6.86, 5.85, 5.33], [4.12, 10.65, 5.51], [2.28, 8.35, 5.31], [5.44, 5.2, 2.77], [5.98, 10.74, 2.48], [9.54, 4.99, 6.56], [7.01, 2.8, 3.58], [3.82, 3.01, 10.17], [0.42, 9.27, 0.19], [2.6, 9.59, 2.71], [8.03, 7.22, 9.75]]}}, "density": {"method": "The volume that VASP's r²SCAN+rVV10 gave after the learned potential's quench.", "known_error": "It was 4% from the measured density (root mean square) in 45 oxide glasses and dense films.", "g_per_cm3": 6.18}, "thermal_conductivity": {"method": "Calculated by the harmonic theory of Allen and Feldman, in r²SCAN+rVV10 without spin, by our plane-wave PAW DFT code. That relaxed the cell's atoms again at its volume, to 0.003 eV/Å, and found its force constants by perturbation theory, at 500 eV and Γ. They were interpolated to 4×4×4 wavevectors, with the long-ranged forces of the Born charges. A mode's diffusivity sums its couplings to the others by the heat flux, and we gave that sum's delta function a Gaussian's standard deviation of 1.1 meV, which is four spacings of the lower half of the modes. The modes have Bose–Einstein statistics, and the structure is frozen at every temperature. Anharmonicity, the long free paths of sound waves, any electrons' heat and a film's interfaces are left out.", "known_error": "It usually reads low, and it failed its check on films. For about 55 bulk oxide glasses at room temperature, it gave a median 0.8 of the measured value, and 0.65 to 1.1 for eight in ten. About a quarter of those were measured as diffusivities, which we multiplied by our own heat capacities. For 19 oxide and nitride films the median was 0.8 too, but that range was 0.5 to 1.6, and it predicted the changes between one laboratory's films no better than assuming none. In–Zn and In–Ga–Zn oxides read 0.45 to 0.75, and no oxide of Hf or Zr could be checked. Other temperatures are nearly unchecked, and the cold values can be much lower still, as Si₃N₄'s was at 100 K.", "at_300_k_w_per_m_k": 0.848, "along_x_y_and_z_at_300_k_w_per_m_k": [0.815, 0.858, 0.872], "by_temperature_w_per_m_k": {"100 K": 0.38, "150 K": 0.551, "200 K": 0.682, "250 K": 0.778, "300 K": 0.848, "400 K": 0.937, "500 K": 0.988, "600 K": 1.02}}, "dielectric_response": {"method": "Perturbation theory in r²SCAN+rVV10 by our DFT code, on a shifted 2×2×2 mesh, with the ions' part from the harmonic modes at Γ. One soft mode can dominate that part in a cell.", "known_error": "These weren't themselves checked against measurements. In 356 oxide cells both constants were a median 2% above those of a method in VASP, whose static constant erred by about 25% against measured oxides. That one was 1.6 to 1.8 times too high for five of nine films with much La or Zr, and only 0.4 to 0.6 of the four highest measured constants, those of Nb₂O₅, SrTa₂O₆, LaLuO₃ and a bismuth borate.", "electronic_dielectric_constant": 5.08, "static_dielectric_constant": 30.2, "mean_born_charges_e": {"Hf": 5.32, "O": -2.61, "Pb": 3.34, "Ti": 5.06}}, "run_times": ["r²SCAN+rVV10 relaxation, perturbation theory with a field and Allen–Feldman sums in our DFT code (102 atoms): 708 s on 16 vCPUs (AMD EPYC)."]}